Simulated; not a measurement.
{"formula": "EuRuOsP2", "space_group": "I-4m2", "property": "Mössbauer parameters", "of": {"nucleus": "189Os"}, "method": {"name": "r²SCAN", "program": "dft", "known_error": "These runs use the DFT code's usual PAW data, as the ground state did."}, "notes": ["The parameters are for atoms at rest. Velocities are for the γ ray of 36.2 keV. The coupling is eQVzz, for the ground level's tabulated quadrupole moment Q of +860 mb (Stone, IAEA, INDC(NDS)-0833, 2021).", "The hyperfine field rests on the calculated magnetic order, leaves out its orbital and dipolar parts, which can be as large, and isn't given as a value. It has hardly been tested at this nucleus, and may be several times off.", "The isomer shift is against a source of ¹⁸⁹Ir, from the density at the nucleus by a straight line that is fitted to the measured shifts of 5 sites. So few sites, none of them in an alloy, make the known error itself unsure, and three of them are complex ions, which we calculated in salts of our own choice. We haven't compared this nucleus's calculated couplings with measured ones.", "Spin–orbit coupling is left out, which can move the gradients at and beside Eu and Os. In our tests it moved some heavy elements' by next to nothing, and Bi's in Bi₂Se₃ by over half.", "The gradients are those of the magnetic state, whose order, uneven filling of the orbitals or slight distortion can give a site a gradient or an asymmetry that the structure's symmetry forbids.", "The remaining notes are on the crystal's structure and ground state.", "r²SCAN puts Eu's filled 4f levels too high, which narrows the gap of a compound of divalent Eu or closes it, and its volume can be 5% too small.", "r²SCAN can choose the wrong magnetic order in a metal."], "values": {"sites": {"Os": {"isomer_shift_mm_per_s": 0.55, "quadrupole_coupling_mm_per_s": 13.23, "Vzz_1e21_V_per_m2": 18.6, "asymmetry": 0, "Vzz_axis": "along c", "contact_hyperfine_field_T": null}}}, "structure": {"cell": {"a": 4.039, "c": 10.763}, "sites": [["Eu", "2a", 0, 0, 0], ["Ru", "2c", 0, 0.5, 0.25], ["Os", "2d", 0, 0.5, 0.75], ["P", "4e", 0, 0, 0.3558]], "relaxed_in": "r²SCAN", "starting_structure": "a calculated one from the Open Quantum Materials Database"}, "ground_state": {"method": "r²SCAN", "program": "dft", "energy_above_hull_meV_per_atom": 0, "magnetic_order": "ferromagnetic"}, "notes_on_the_results": {"notes": ["At Os the calculation gives a contact hyperfine field of −15.5 T, counted as positive along the crystal's net spin moment.", "By Löwdin's projections in the DFT code, Os's d orbitals hold 7.24 electrons, and dxy + dx²−y² − (dxz + dyz)/2 − dz² is −0.20, with z along the axis of Vzz. These counts move charge from anions to cations, so they compare only between sites with like neighbours, and to about 0.03 electron. A positive imbalance makes Vzz more positive, but uneven p orbitals, which aren't counted, often outweigh it."]}, "run_times": {"this_property": ["r²SCAN single point with electric field gradients (5 atoms, 4,608 k-points, spin-polarised): 4.5 min on 4 vCPUs (Intel Xeon).", "r²SCAN single point with electric field gradients on a coarser k-mesh as a check (5 atoms, 2,048 k-points, spin-polarised): 2.1 min on 4 vCPUs (Intel Xeon).", "r²SCAN single point (5 atoms, 972 k-points, spin-polarised): 29 s on 4 vCPUs (AMD EPYC).", "Together these used 28 vCPU-minutes."]}}